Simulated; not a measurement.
{"formula": "Li5TaO5", "space_group": "C2/m", "property": "point defect", "of": {"defect": "interstitial Li"}, "method": {"name": "r²SCAN supercell at one k-point, searched from several starting structures in PBEsol, corrected for its size, and set against HSE06's band edges", "program": "VASP 6.6.1, with our DFT code for the band edges and the permittivity, and pydefect 0.10.1 for the correction", "known_error": "This sort of defect wasn't checked systematically, but donors' levels deeper than 0.1 eV were 0.4 eV from measured ones on average, and anion vacancies' 0.6 eV; formation energies were 0.5 eV off for Schottky and Frenkel pairs, nearly all in halides, and a like calculation of neutral oxygen vacancies was 0.8 eV off."}, "notes": ["Charges from +1 to −1 were calculated, in a supercell of 88 atoms whose images lie 9.7 Å apart. There, at one mean-value k-point, away from Γ, VASP relaxed six defect structures with PBEsol, and then, with r²SCAN, the best at each charge that the defect held. A relaxation stops, often at its first step in the second functional, once it is predicted to gain under 4 meV more in the first or 8 meV in the second, and that gain is counted. One that runs out of steps may have up to 50 meV left. The size correction (after Kumagai and Oba) uses a static permittivity of 12 to 33 by axis.", "Only its likeliest places were calculated, so a lower one may have been missed. Only the nearest neighbours are listed, so longer bonds may be left out. In such a compound of Ta, HSE06's gap may be too wide as well as too narrow, and the levels' depths err with it. The edges' error also passes into the formation energies of charged states, and of those with a shallow or localised carrier.", "The remaining notes are on the crystal's structure and ground state.", "In a wide-gap oxide of Ti, V, Nb, Ta, Mo or W, the gap in r²SCAN is typically 0 to 15% below the measured edge of absorption, by our tests."], "caution": "The crystal's structure or ground state is in some doubt; see the notes after the results.", "values": {"host_band_gap_eV": 5.37, "stable_charges": [1, 0], "further_charges_may_be_stable": true, "transition_levels": [{"charges": "+1/0", "above_valence_band_eV": 4.62, "below_conduction_band_eV": 0.75, "kind": "electron localised at the defect"}], "formation_energy_with_fermi_level_at_valence_band_top_eV": {"+1": -2.61, "0": 2.01}, "formation_energy_with_fermi_level_in_mid_gap_eV": 0.07, "growth_for_these_energies": {"favours_the_defect": "most", "chemical_potentials_from_elements_at_0_K_eV": {"Li": -0.38}, "in_equilibrium_with": ["elemental Ta", "solid Li₂O from the Materials Project", "solid Li₈Ta₂O₉ (structure by analogy)"]}, "opposite_growth": {"chemical_potentials_from_elements_at_0_K_eV": {"Li": -2.42}, "in_equilibrium_with": ["O₂ gas at 1000 K and 1 bar", "solid Li₂O from the Materials Project"], "adds_to_formation_energy_eV": 2.04}, "unpaired_electrons": {"+1": 0, "0": 1}, "capture_of_a_carrier": {"charge_before": 0, "captures": "hole", "zero_phonon_line_eV": 4.62, "relaxation_energy_eV": 0.73, "mean_phonon_energy_meV": 92, "huang_rhys_factor": 8.0, "classical_barrier_to_nonradiative_capture_eV": 5.19, "emission_peak_if_radiative_eV": 3.89, "emission_width_at_300_K_eV": 0.63}}, "structure": {"cell": {"a": 9.709, "b": 3.993, "c": 5.794, "beta": 108.64}, "sites": [["Li", "2a", 0, 0, 0], ["Li", "4i", 0.2856, 0, 0.1535], ["Li", "4i", 0.3081, 0, 0.6393], ["Ta", "2c", 0, 0, 0.5], ["O", "2d", 0, 0.5, 0.5], ["O", "4i", 0.1459, 0, 0.3265], ["O", "4i", 0.1569, 0, 0.8177]], "relaxed_in": "r²SCAN", "starting_structure": "a calculated one from the Materials Project"}, "ground_state": {"method": "r²SCAN", "program": "our DFT code", "energy_above_hull_meV_per_atom": 4, "magnetic_order": "none"}, "notes_on_the_results": {"notes": ["Aligned by the mean electrostatic potential, HSE06's valence-band top lies 0.76 eV below r²SCAN's, and its conduction-band bottom 0.30 eV above r²SCAN's, whose gap is 4.31 eV with the supercell's settings. These values leave out spin–orbit coupling, which narrows the ground state's gap by 0.05 eV. Unless it is said below, a deep level stays put while those edges move, so its depth changes by that edge's shift.", "At the level (+1/0) the electron is localised on a single Ta (one with 6 O neighbours). Its energy is taken from the orbital that it fills, in the distorted cell with that orbital empty, since r²SCAN would spread it out, and moves with the conduction-band bottom from r²SCAN to HSE06. It isn't known whether the defect can turn negative, since no starting structure put a second electron into the first one's distortion.", "At a charge of +1, it has 3 O at 1.84 to 1.90 Å and 4 Li at 2.07 to 2.23 Å. At a charge of 0 the defect has the localised electron. 53% of its orbital is on one Ta, with 24% in all on two more Ta nearby. The first Ta's 6 bonds to O, of 1.96 to 2.03 Å, lengthen by between 0.01 and 0.07 Å.", "These energies put the crystal 4 meV per atom above its competing phases of other formulas, which is within the functional's error, so it is taken as level with them, which narrows the chemical potentials' range or fixes them. From its element at 0 K, whatever else that would form, it costs 0.38 eV less.", "At a charge of 0 the defect can capture a hole from the valence-band top, which frees 4.62 eV. The atoms then move, by 1.0 amu^½ Å in mass-weighted distance, and give 0.73 eV to phonons, so the emission peaks at 3.89 eV. Of that relaxation, 0.42 eV is the correction for the cell's size, mostly for the ions' polarisation beyond it. The motion and its forces are only those within the cell. By the forces that set off that motion, the phonons' mean energy is 92 meV, and so the Huang–Rhys factor is 8.0. That makes the band 0.61 eV wide at half its height in the cold, and 0.63 eV at 300 K. The two states' parabolas cross 5.2 eV up, which is the classical barrier to capture without light. Any error in HSE06's gap passes into these energies. Stiff modes rule the phonons' mean energy, so the Huang–Rhys factor is a lower bound. The hole is taken from its band's edge, though by this method it first traps itself in this crystal, by 0.81 eV, which would lower the zero-phonon line by as much. In our tests in GaN, this method's emission peaks were 0.15 to 0.9 eV too low.", "By this method an electron also traps itself in the perfect crystal, by 0.42 eV, so no more than the rest of its depth binds it to the defect.", "O₂ is taken as no richer than at 1000 K and 1 bar, and all else is at 0 K. With the Fermi level less than 2.61 eV above the valence-band top its energy is below zero, so it would form until it had pushed the Fermi level back.", "The remaining notes are on the crystal's structure and ground state.", "Learned potentials relaxed some other structures of this formula and put them higher, and DFT didn't calculate them, so one may still be lower."]}, "run_times": {"this_property": ["Our DFT code, r²SCAN single point (11 atoms, 100 k-points): 6 s on 4 vCPUs (AMD EPYC).", "Our DFT code, HSE06 single point with band energies (11 atoms, 50 k-points, bands at 5 k-points): 25 s on 16 vCPUs (AMD EPYC).", "Our DFT code, r²SCAN single point with band energies (11 atoms, 240 k-points, bands at 4 k-points): 8 s on 4 vCPUs (AMD EPYC).", "Our DFT code, r²SCAN DFPT Γ-point phonons, permittivity and Born charges with their ground state (11 atoms, 100 k-points, further k-points of its own for the field's response): 19 s on 16 vCPUs (AMD EPYC).", "pydefect, finite-size charge corrections, 13 runs: 2 to 5 s each on 4 vCPUs (AMD EPYC), summing to 43 s.", "Its runs, timed or not, include those on the perfect crystal, and any on an element, but not those behind its hull of competing phases."]}}